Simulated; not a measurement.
{"formula": "C30H40S2", "space_group": "P-1", "property": "orbital make-up of the electronic states", "method": {"name": "r²SCAN+rVV10, with Löwdin's projections of the states", "program": "our DFT code", "known_error": "In our tests on 61 crystals, our DFT code and VASP agreed within 0.05 eV on a centre and 1 point on a share nine times in ten, but another choice of orbitals often changes a share by 10 to 60% of itself, and typically moves a centre by 0.1 eV, or by 0.3 for an early metal's d and 0.7 for a metal's p."}, "notes": ["Our DFT code projects the states on free atoms' orbitals, made orthogonal by Löwdin's method, and our own script averages over energy, so counts and shares are approximate.", "A shell's centre is the mean energy of the middle 80% of its filled states, over all its element's atoms, and its marks are the means around their 10% and 90% points. Its count includes its share of the bonds, so a formally empty shell has one too.", "Energies are from the valence-band top, and states are counted down to −12 eV, or −17 for C 2p and S 3p. A shell may have gaps between its marks, so its centre is a mean and needn't be a level. Weight in a distant band can pull a mark far out, and the centre too.", "The shares of the highest filled and the lowest empty state are means over any states that are degenerate with them. Those within 0.3 eV can differ, since a flatter band nearby can outweigh that state.", "The rest of the states lies in shells that aren't named, such as most elements' outer s, or in no orbital, as between the atoms.", "The remaining notes are on the crystal's structure and ground state.", "In a crystal of molecules, the gap in r²SCAN+rVV10 was typically 35 to 45% narrower than by G₀W₀ in our tests."], "values": {"filled_shells": {"C 2p": {"electrons_per_atom": 3.2, "centre_eV": -5.37, "lower_mark_eV": null, "upper_mark_eV": -2.1}, "H 1s": {"electrons_per_atom": 0.7, "centre_eV": -5.35, "lower_mark_eV": -10.1, "upper_mark_eV": -2.8}, "S 3p": {"electrons_per_atom": 3.9, "centre_eV": -3.73, "lower_mark_eV": -8.3, "upper_mark_eV": -0.8}}, "shares_within_0.3_eV_of_the_valence_band_top_percent": {"C 2p": 89, "S 3p": 7, "H 1s": 3, "the rest": 1}, "shares_within_0.3_eV_of_the_conduction_band_bottom_percent": {"C 2p": 80, "S 3p": 11, "H 1s": 3, "the rest": 6}, "shares_of_the_highest_filled_state_percent": {"C 2p": 91, "S 3p": 4, "H 1s": 4, "the rest": 1}, "shares_of_the_lowest_empty_state_percent": {"C 2p": 76, "S 3p": 12, "H 1s": 6, "the rest": 6}}, "structure": {"cell": {"a": 5.073, "b": 10.769, "c": 11.795, "alpha": 107.78, "beta": 98.92, "gamma": 89.99}, "sites": [["C", "2i", 0.0191, 0.3723, 0.1781], ["C", "2i", 0.0329, 0.7661, 0.8659], ["C", "2i", 0.0885, 0.0377, 0.9806], ["C", "2i", 0.1089, 0.1736, 0.0405], ["C", "2i", 0.1932, 0.4159, 0.1196], ["C", "2i", 0.1916, 0.6584, 0.2324], ["C", "2i", 0.2054, 0.9045, 0.3342], ["C", "2i", 0.2069, 0.8444, 0.83], ["C", "2i", 0.2328, 0.1487, 0.4394], ["C", "2i", 0.2333, 0.9763, 0.8864], ["C", "2i", 0.2584, 0.3905, 0.5503], ["C", "2i", 0.2954, 0.5508, 0.1349], ["C", "2i", 0.3091, 0.7919, 0.2415], ["C", "2i", 0.3329, 0.0365, 0.345], ["C", "2i", 0.3623, 0.2815, 0.4539], ["H", "2i", -0.0266, 0.6574, 0.2115], ["H", "2i", -0.0121, 0.9062, 0.3097], ["H", "2i", 0.0154, 0.1517, 0.4154], ["H", "2i", 0.0439, 0.3989, 0.5254], ["H", "2i", 0.0715, 0.5636, 0.7498], ["H", "2i", 0.2393, 0.64, 0.3195], ["H", "2i", 0.2401, 0.8882, 0.4226], ["H", "2i", 0.2667, 0.1298, 0.5266], ["H", "2i", 0.2447, 0.5713, 0.0486], ["H", "2i", 0.2888, 0.37, 0.6365], ["H", "2i", 0.2655, 0.8069, 0.1527], ["H", "2i", 0.2926, 0.0539, 0.2571], ["H", "2i", 0.322, 0.799, 0.7592], ["H", "2i", 0.3253, 0.3016, 0.3673], ["H", "2i", 0.3577, 0.4854, 0.5646], ["H", "2i", 0.3697, 0.036, 0.86], ["H", "2i", 0.5149, 0.555, 0.1535], ["H", "2i", 0.4201, 0.7218, 0.523], ["H", "2i", 0.5279, 0.7929, 0.2633], ["H", "2i", 0.4489, 0.9658, 0.6326], ["S", "2i", 0.3005, 0.2875, 0.0091]], "relaxed_in": "r²SCAN+rVV10", "starting_structure": "a measured one from the Crystallography Open Database"}, "ground_state": {"method": "r²SCAN+rVV10", "program": "our DFT code", "energy_above_hull_meV_per_atom": 72, "magnetic_order": "none"}, "notes_on_the_results": {"notes": ["Part of C 2p lies far down, among the s bands, which pull its lower mark down to −11.2 eV, so that isn't given as a value.", "The remaining notes are on the crystal's structure and ground state.", "Its volume ends 9% smaller than in the measured structure from which it began. The calculation leaves out thermal and zero-point expansion."]}, "run_times": {"this_property": ["Our DFT code, r²SCAN+rVV10 single point with density of states (72 atoms, 45 k-points, 330-point k-mesh for the density of states): 2.0 min on 16 vCPUs (AMD EPYC)."]}}